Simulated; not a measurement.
{"formula": "MgGaAlSe4", "space_group": "I-4", "property": "infrared spectrum", "method": {"name": "r²SCAN+rVV10, from the harmonic vibrations at Γ and the Born charges, with the response to a field in r²SCAN", "program": "dft", "known_error": "In our tests of r²SCAN on 200 measured infrared and Raman lines of 41 crystals, half of the frequencies were within 1.6% and nine in ten within 7%, soft ones worst, but no intensity was compared with a measurement."}, "notes": ["By symmetry, the optical modes are 3A, seen in Raman spectra alone; and 5B + 5E, seen in both Raman and infrared spectra.", "Only a few kinds of bond are examined in naming a mode's motion, so it may also stretch others.", "The lines are at their harmonic, transverse frequencies. Stability away from Γ wasn't calculated. Intensities are areas, averaged over directions and for a mole of the formula as it's written. A relative one has the largest as 100, and is null where symmetry forbids the line. Brackets give the direction of the field that is absorbed. Only the main shares of the kinetic energy are given.", "The remaining notes are on the crystal's structure and ground state.", "The gap in r²SCAN+rVV10 is typically 20 to 30% too narrow, by our tests."], "caution": "Some of these results are doubtful; see the notes after them.", "values": {"infrared_active_lines": 10, "strongest_line_cm-1": 369, "its_intensity_km_per_mol": 552, "total_intensity_km_per_mol": 1975, "highest_polar_longitudinal_frequency_cm-1": 394, "lines": [{"frequency_cm-1": 83, "symmetry": "E (⊥ c)", "relative_intensity": 3, "raman_active": true, "kinetic_energy": "Se 82%"}, {"frequency_cm-1": 104, "symmetry": "B (∥ c)", "relative_intensity": 0, "raman_active": true, "kinetic_energy": "Se 53%, Ga 28%, Mg 18%"}, {"frequency_cm-1": 118, "symmetry": "E (⊥ c)", "relative_intensity": 3, "raman_active": true, "kinetic_energy": "Se 65%, Ga 21%"}, {"frequency_cm-1": 134, "symmetry": "A", "relative_intensity": null, "raman_active": true, "kinetic_energy": "Se 100%"}, {"frequency_cm-1": 135, "symmetry": "B (∥ c)", "relative_intensity": 3, "raman_active": true, "kinetic_energy": "Se 87%"}, {"frequency_cm-1": 181, "symmetry": "A", "relative_intensity": null, "raman_active": true, "kinetic_energy": "Se 100%"}, {"frequency_cm-1": 209, "symmetry": "A", "relative_intensity": null, "raman_active": true, "kinetic_energy": "Se 100%"}, {"frequency_cm-1": 239, "symmetry": "E (⊥ c)", "relative_intensity": 44, "raman_active": true, "kinetic_energy": "Ga 53%, Se 46%", "motion": "stretches Ga–Se"}, {"frequency_cm-1": 252, "symmetry": "B (∥ c)", "relative_intensity": 33, "raman_active": true, "kinetic_energy": "Ga 50%, Se 49%", "motion": "stretches Ga–Se"}, {"frequency_cm-1": 276, "symmetry": "E (⊥ c)", "relative_intensity": 86, "raman_active": true, "kinetic_energy": "Mg 81%, Se 18%"}, {"frequency_cm-1": 284, "symmetry": "B (∥ c)", "relative_intensity": 64, "raman_active": true, "kinetic_energy": "Mg 65%, Se 28%"}, {"frequency_cm-1": 329, "symmetry": "B (∥ c)", "relative_intensity": 21, "raman_active": true, "kinetic_energy": "Al 75%", "motion": "stretches Al–Se"}, {"frequency_cm-1": 369, "symmetry": "E (⊥ c)", "relative_intensity": 100, "raman_active": true, "kinetic_energy": "Al 83%, Se 16%", "motion": "stretches Al–Se"}]}, "structure": {"cell": {"a": 5.729, "c": 10.701}, "sites": [["Mg", "2a", 0, 0, 0], ["Ga", "2b", 0, 0, 0.5], ["Al", "2c", 0, 0.5, 0.25], ["Se", "8g", 0.2335, 0.2419, 0.636]], "relaxed_in": "r²SCAN+rVV10", "starting_structure": "a calculated one, made by putting other elements into a structure from the Materials Project or the Crystallography Open Database and relaxing it with the learned potential PET-OMat"}, "ground_state": {"method": "r²SCAN+rVV10", "program": "dft", "energy_above_hull_meV_per_atom": 1, "magnetic_order": "none"}, "notes_on_the_results": {"notes": ["The second strongest line, at 276 cm⁻¹, is 86% as strong as the strongest, so a small error could make them change places.", "The Born charges, as means over directions and each element's atoms, are 2.03 for Mg, 2.60 for Ga, 2.44 for Al and −1.77 for Se. A line's dipole needn't follow from the mean Born charges, since their principal values run from −2.39 to −1.01 for Se."]}, "run_times": {"this_property": ["r²SCAN+rVV10 finite-difference Γ-point phonons with their ground state (7 atoms, 5×5×5 k-mesh): 41 s on 16 vCPUs (AMD EPYC).", "r²SCAN DFPT permittivity and Born charges with their ground state (7 atoms, 5×5×5 k-mesh, further k-points of its own for the field's response): 15 s on 16 vCPUs (AMD EPYC).", "Together these used 15 vCPU-minutes."]}}